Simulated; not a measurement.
{"conductor": "CoSi2 (fluorite)", "space_group": "Fm-3m (225)", "shape": "a free-standing (111) film with both faces ending in Si that, as cut, lies 0.77 Å above the next layer, of Co", "atoms_in_the_bare_cut's_repeat": "Co10Si20", "cover_on_the_upper_face": "F", "nominal_thickness_nm_at_r²SCAN's_lattice": 3.07, "series": ["The (111) films of CoSi2 (fluorite) with both faces ending in Si that, as cut, lies 0.77 Å above the next layer, of Co, with F on the upper face", "Covers on the 3.07 nm (111) film of CoSi2 (fluorite) with both faces ending in Si that, as cut, lies 0.77 Å above the next layer, of Co"], "about": "The ballistic conductance counts the channels that are open along the current, with the atoms at rest. It's the most that this perfect periodic structure could pass, with ideal contacts, and isn't a resistivity: a real line conducts far less once it's longer than a mean free path, and roughness can scatter its surface's states most.", "method": "Plane-wave PAW DFT in VASP, in r²SCAN, PBEsol and RPBE, at 450 eV, with the datasets F, Si and Co, about 13 Å of vacuum and no dipole correction. The structure is r²SCAN's, and in PBEsol and RPBE it's scaled evenly to that method's own bulk volume, without being relaxed again. The self-consistent run, which gives the work function, has a Gaussian smearing of 0.06 eV, and k-points that span 60 Å or more. In its fixed potential we took the bands and their slopes at 157 k-points in r²SCAN. Our own script then continued each level linearly across its cell of that mesh, found the chemical potential at 300 K, and averaged the number of open channels over the electrons' energies. The bulk's values are calculated likewise, along the same direction. The nominal thickness is that of a layer that holds the conductor's atoms at the bulk's mean volume for an atom. The adsorption energy is over the bare film and half of a molecule of F2, at 0 K and with no zero-point energy, so a negative one binds. 1 fΩ m² is 10⁻¹⁵ Ω m², and one quantum is 77.5 µS.", "structure_found_by": "It's a flat cut through the crystal. It keeps r²SCAN's bulk lattice along its plane, in the shortest repeat. PBEsol relaxed all its atoms, both as cut and from a shaken start with no symmetry. The shaken one ended no lower, to within 9 meV, so r²SCAN then relaxed the other. Longer repeats and other packings weren't searched, so it needn't be the lowest form, and a real film might reconstruct or break up. One F atom in each repeat was then set on the upper face at 6 places in turn, and the whole film was shaken and relaxed in PBEsol. Those ended up to 0.01 eV apart, and r²SCAN relaxed the lowest, in any symmetry that it nearly had and that cost it no energy. Other coverages, other orders and starts beneath the face weren't tried. The cover has one atom in each repeat of the bare film, or 8.2 per nm². It's perfectly ordered, so it changes the bands but scatters nothing. Its atoms lie 3.8 Å apart, in rows that are 3.3 Å apart and run at 60° to [10-1] and 30° to [1-21]. r²SCAN's relaxation has 0.1 eV of smearing, and k-points that span 40 Å or more. With those it also tried a start with parallel moments and one with mixed signs. No moment of 0.1 μB stayed that lowers the cell by 3 meV, so the final runs start with no spin.", "tests": "Our sums gave free electrons' exact conductance within 1% in one, two and three dimensions, but they can miscount at a node or a small gap, usually upwards, unless the mesh there is very fine. Several metals' bulk conductances are within about 1% of those that a second code, our DFT code, gave by another method, and CoSi's and CuAl2's within 3%. A finer mesh moved most tested bulks' by at most about 1%. In seven films, of Cu, Ru, Mo, NiAl, MoP, CoSi and NbAs, a cutoff of 600 eV, 5 Å more vacuum, denser k-points or a finer mesh for the bands moved r²SCAN's conductance by at most 1.1%, its excess energy by 0.4% and its work function by 0.03 eV (0.7%). ", "lab_check": "The conductance hasn't been checked against measurements. The work functions missed our check, on 24 clean faces of ten elements, in films of 1.5 nm or more, against Derry, Kern and Worth's recommended values (as arXiv:1902.07811 quotes them). On average r²SCAN's were 0.28 eV (5.9%) off, PBEsol's 0.20 eV (4.2%) and RPBE's 0.41 eV (8.7%), mostly too low, where our mark was 5%. Their changes between faces were 38 to 43% off, against a mark of 35%, though about 89% had the right sign.", "results": {"r²SCAN": {"ballistic_conductance_along": {"[10-1]": {"in_quanta_of_2e2_over_h_per_nm_of_width": 27.8, "per_area_of_the_cross_section_per_fOhm_m2": 0.703, "the_bulk's_per_fOhm_m2": 0.799, "over_the_bulk's": 0.88, "over_the_bare_film's": 0.929, "quanta_with_the_chemical_potential_shifted_by_eV": {"-0.2": 30.8, "-0.1": 30.2, "+0.1": 26.5, "+0.2": 23.9}, "conductivity_over_the_bulk's_if_all_states_had_one_lifetime": 0.721}, "[1-21]": {"in_quanta_of_2e2_over_h_per_nm_of_width": 27.8, "per_area_of_the_cross_section_per_fOhm_m2": 0.702, "the_bulk's_per_fOhm_m2": 0.812, "over_the_bulk's": 0.865, "over_the_bare_film's": 0.923, "quanta_with_the_chemical_potential_shifted_by_eV": {"-0.2": 30.6, "-0.1": 30.0, "+0.1": 26.7, "+0.2": 24.1}, "conductivity_over_the_bulk's_if_all_states_had_one_lifetime": 0.718}}, "density_of_states_at_the_chemical_potential_per_eV_and_atom_of_the_conductor": 0.355, "the_bulk's_density_of_states": 0.32, "mean_of_the_two_faces'_work_functions_eV": 5.91, "adsorption_energy_eV_per_atom": -4.07}, "PBEsol": {"lengths_scaled_by": 0.9999, "ballistic_conductance_along": {"[10-1]": {"in_quanta_of_2e2_over_h_per_nm_of_width": 27.7, "per_area_of_the_cross_section_per_fOhm_m2": 0.7, "the_bulk's_per_fOhm_m2": 0.804, "over_the_bulk's": 0.871, "over_the_bare_film's": 0.926, "quanta_with_the_chemical_potential_shifted_by_eV": {"-0.2": 31.3, "-0.1": 30.2, "+0.1": 25.9, "+0.2": 23.7}, "conductivity_over_the_bulk's_if_all_states_had_one_lifetime": 0.704}, "[1-21]": {"in_quanta_of_2e2_over_h_per_nm_of_width": 27.7, "per_area_of_the_cross_section_per_fOhm_m2": 0.701, "the_bulk's_per_fOhm_m2": 0.819, "over_the_bulk's": 0.855, "over_the_bare_film's": 0.919, "quanta_with_the_chemical_potential_shifted_by_eV": {"-0.2": 31.1, "-0.1": 30.0, "+0.1": 26.1, "+0.2": 23.9}, "conductivity_over_the_bulk's_if_all_states_had_one_lifetime": 0.701}}, "density_of_states_at_the_chemical_potential_per_eV_and_atom_of_the_conductor": 0.368, "the_bulk's_density_of_states": 0.337, "mean_of_the_two_faces'_work_functions_eV": 5.84, "adsorption_energy_eV_per_atom": -3.88}, "RPBE": {"lengths_scaled_by": 1.0134, "ballistic_conductance_along": {"[10-1]": {"in_quanta_of_2e2_over_h_per_nm_of_width": 27.3, "per_area_of_the_cross_section_per_fOhm_m2": 0.68, "the_bulk's_per_fOhm_m2": 0.783, "over_the_bulk's": 0.868, "over_the_bare_film's": 0.927, "quanta_with_the_chemical_potential_shifted_by_eV": {"-0.2": 30.7, "-0.1": 29.9, "+0.1": 25.7, "+0.2": 23.3}, "conductivity_over_the_bulk's_if_all_states_had_one_lifetime": 0.707}, "[1-21]": {"in_quanta_of_2e2_over_h_per_nm_of_width": 27.3, "per_area_of_the_cross_section_per_fOhm_m2": 0.681, "the_bulk's_per_fOhm_m2": 0.798, "over_the_bulk's": 0.854, "over_the_bare_film's": 0.922, "quanta_with_the_chemical_potential_shifted_by_eV": {"-0.2": 30.5, "-0.1": 29.8, "+0.1": 25.8, "+0.2": 23.5}, "conductivity_over_the_bulk's_if_all_states_had_one_lifetime": 0.704}}, "density_of_states_at_the_chemical_potential_per_eV_and_atom_of_the_conductor": 0.386, "the_bulk's_density_of_states": 0.354, "mean_of_the_two_faces'_work_functions_eV": 5.73, "adsorption_energy_eV_per_atom": -3.71}}, "agreement_on_the_conductance_per_area": {"[10-1]": {"range_across_methods_as_percent_of_their_mean": 3, "it_is": "below the bulk's in every method"}, "[1-21]": {"range_across_methods_as_percent_of_their_mean": 3, "it_is": "below the bulk's in every method"}}, "inside_the_film": {"about": "In r²SCAN. The shares of the conductance along [10-1] weigh each state by its projections on the atoms' spheres, which favour d orbitals.", "layers": 30, "spacings_of_the_top_layers_in_the_bulk_and_here_A": [[0.767, 0.745], [0.767, 0.53], [1.534, 1.695]], "the_cover": {"atoms_per_nm2": 8.2, "height_over_the_conductor's_highest_atom_A": 1.6, "bonds_within_1.25_times_its_shortest_A": {"Si": [1.6]}, "percent_of_the_conductance": 0.4}, "percent_of_the_conductance_by_layer_from_the_top": [["Si", 0.9], ["Co", 6.4], ["Si", 0.8], ["Si", 0.8], ["Co", 6.9], ["Si", 0.9], ["Si", 0.8], ["Co", 6.7], ["Si", 1.0], ["Si", 0.9], ["Co", 7.5], ["Si", 1.0], ["Si", 1.1], ["Co", 8.4], ["Si", 1.0], ["Si", 1.1], ["Co", 7.5], ["Si", 1.0], ["Si", 1.0], ["Co", 7.8], ["Si", 1.0], ["Si", 1.0], ["Co", 8.5], ["Si", 1.1], ["Si", 1.2], ["Co", 8.2], ["Si", 1.1], ["Si", 1.4], ["Co", 10.7], ["Si", 2.0]], "surface_states": {"about": "States with over three quarters of their weight within 5 Å of the outermost atoms. We haven't tested which of them are topological.", "percent_of_the_conductance": 3, "percent_of_the_atoms_that_lie_there": 35}}, "structure_in_r²SCAN": {"repeat_A": [[3.757, 0.0, 0.0], [1.8785, 3.2536, 0.0]], "currents'_directions": {"[10-1]": [1.0, 0.0, 0.0], "[1-21]": [0.0, -1.0, 0.0]}, "atoms_A": [["Si", 3.756, 2.175, 7.57], ["Co", 1.878, 1.09, 8.224], ["Si", -0.001, 0.006, 8.998], ["Si", 1.88, 1.091, 10.512], ["Co", 0.002, 0.007, 11.3], ["Si", 3.759, 2.176, 12.061], ["Si", 0.006, 0.01, 13.604], ["Co", 3.764, 2.179, 14.363], ["Si", 1.886, 1.095, 15.124], ["Si", 3.771, 2.183, 16.667], ["Co", 1.894, 1.099, 17.425], ["Si", 0.016, 0.015, 18.203], ["Si", 1.902, 1.104, 19.727], ["Co", 0.025, 0.02, 20.505], ["Si", 3.783, 2.19, 21.272], ["Si", 0.034, 0.026, 22.806], ["Co", 3.792, 2.195, 23.574], ["Si", 1.915, 1.111, 24.335], ["Si", 3.802, 2.201, 25.882], ["Co", 1.925, 1.118, 26.637], ["Si", 0.048, 0.034, 27.422], ["Si", 1.934, 1.123, 28.936], ["Co", 0.056, 0.039, 29.726], ["Si", 3.814, 2.208, 30.487], ["Si", 0.064, 0.043, 32.007], ["Co", 3.821, 2.212, 32.813], ["Si", 1.944, 1.128, 33.458], ["Si", 3.851, 2.23, 35.154], ["Co", 1.973, 1.145, 35.684], ["Si", 0.096, 0.062, 36.429], ["F", 0.095, 0.061, 38.034]]}, "run_times": ["r²SCAN relaxation of a bulk crystal, in VASP, 2 runs (3 atoms): 20 to 49 s each on 16 vCPUs (AMD EPYC).", "r²SCAN bands of a bulk crystal, in VASP (3 atoms): 301 s on 32 vCPUs (AMD EPYC).", "PBEsol relaxation of a bulk crystal, in VASP, 2 runs (3 atoms): 12 to 26 s each on 16 vCPUs (AMD EPYC).", "PBEsol bands of a bulk crystal, in VASP (3 atoms): 138 s on 32 vCPUs (AMD EPYC).", "RPBE relaxation of a bulk crystal, in VASP, 2 runs (3 atoms): 9 to 20 s each on 16 vCPUs (AMD EPYC).", "RPBE bands of a bulk crystal, in VASP (3 atoms): 169 s on 32 vCPUs (AMD EPYC).", "PBEsol relaxation of a film, in VASP, 9 runs (30 to 31 atoms): 307 to 2,530 s each on 32 vCPUs (AMD EPYC, Intel Xeon).", "r²SCAN relaxation of a film, in VASP, 2 runs (30 to 31 atoms): 888 to 2,237 s each on 32 vCPUs (AMD EPYC).", "r²SCAN single point of a film, in VASP, 5 runs (30 to 31 atoms): 456 to 4,671 s each on 32 vCPUs (AMD EPYC).", "r²SCAN bands of a film, in VASP, 2 runs (30 to 31 atoms): 2,221 to 2,959 s each on 32 vCPUs (AMD EPYC, Intel Xeon).", "r²SCAN single point of a bulk crystal, in VASP (3 atoms): 129 s on 16 vCPUs (AMD EPYC).", "PBEsol bands of a film, in VASP, 2 runs (30 to 31 atoms): 618 to 1,536 s each on 32 vCPUs (AMD EPYC).", "PBEsol single point of a bulk crystal, in VASP (3 atoms): 29 s on 16 vCPUs (AMD EPYC).", "RPBE bands of a film, in VASP, 2 runs (30 to 31 atoms): 729 to 1,570 s each on 32 vCPUs (AMD EPYC, Intel Xeon).", "RPBE single point of a bulk crystal, in VASP (3 atoms): 45 s on 16 vCPUs (AMD EPYC).", "PBEsol relaxation of a film, in VASP, which ended unfinished, 4 runs (31 atoms): 2,724 to 4,987 s each on 32 vCPUs (AMD EPYC, Intel Xeon).", "r²SCAN relaxation of a molecule, in VASP, 2 runs (2 atoms): 22 to 31 s each on 16 vCPUs (AMD EPYC).", "r²SCAN single point of a molecule, in VASP (2 atoms): 42 s on 16 vCPUs (AMD EPYC).", "PBEsol single point of a film, in VASP (30 atoms): 313 s on 32 vCPUs (Intel Xeon).", "PBEsol relaxation of a molecule, in VASP, 2 runs (2 atoms): 6 to 47 s each on 16 vCPUs (AMD EPYC).", "PBEsol single point of a molecule, in VASP (2 atoms): 12 s on 16 vCPUs (AMD EPYC).", "RPBE single point of a film, in VASP (30 atoms): 481 s on 32 vCPUs (Intel Xeon).", "RPBE relaxation of a molecule, in VASP, 2 runs (2 atoms): 8 to 17 s each on 16 vCPUs (AMD EPYC).", "RPBE single point of a molecule, in VASP (2 atoms): 12 s on 16 vCPUs (AMD EPYC)."]}